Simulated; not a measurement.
{"material": "amorphous SiO₂/largely crystalline HfO₂ with an oxide layer of 75% Pm and 25% Lu", "family": "dipole layers between amorphous silica and largely crystalline hafnia", "design": {"dopant": "Pm", "codopant": "Lu", "share": 25}, "added_cations_1e14_per_cm2": {"Lu": 1.81, "Pm": 5.44}, "method": "Learned potentials made this structure. NEP89 quenched the two films, and PET-MAD relaxed them, and then, with every mass set to 25 u, melted the middle of the stack at 5000 K, held it at 3200 K for 4.5 ps, cooled it to 1400 K in 9 ps and then to 100 K, and relaxed it. r²SCAN in our DFT code at 500 eV (PAW, Γ point, dipole correction) then relaxed it for up to 12 steps, towards 0.12 eV/Å. Atoms tagged 0 stayed where the potentials put them, and those tagged 2 moved as one body. The undoped stacks' and crystalline oxides' values were calculated beforehand in our DFT code, with the same PAW files. A threshold shift is the vacuum step of a blank, which is the same stack with a layer of HfO₂, less this stack's. The learned potential is poor for open 4f shells, so it melted La in place of Pm, and only the DFT relaxation tells the two apart. There Pm is trivalent, with its 4f electrons held in the core, so their levels are left out of the gap.", "check_against_measurements": "This method missed its check: for six elements, differences between mean shifts were 0.32 V off, where 0.25 was allowed and predicting no change gives 0.44. That supports a large change's direction, and not its size. The other quantities are unchecked. No measured shift was compared for Lu. No measured shift was compared for Pm.", "limits": "There is no silicon channel, gate metal or fixed charge, and the layer was put at the interface by hand. The potentials have no explicit long-range electrostatics. PET-MAD's energies favour large dipoles more than r²SCAN's do, so it probably exaggerates differences between layers. The slab's free faces can set its gap. The melt's height is fixed by an assumed volume for each oxide, which the added thickness mostly repeats.", "note": "This is one small glass. Its step scatters from glass to glass by 0.6 to 1.2 V, depending on the layer, so only the mean of many is a prediction. A state's shares are as our DFT code divides it among the atoms, and another division would give other shares.", "caution": "Some of these results are doubtful; see the notes after them.", "zero_of_the_shifts": "The blank only adds HfO₂ to HfO₂, which should shift nothing, yet its vacuum step lies 0.26 ± 0.05 V from that of the stack with no layer, for an unknown cause. So the zero of these shifts is unsure by about that much, and those from the blank were mostly more negative than the measured ones.", "threshold_shift_of_all_cells_V": {"mean": -0.465, "standard_error": 0.071, "cells": 128, "mean_from_the_stack_with_no_layer": -0.201}, "r2SCAN": {"vacuum_step_hafnia_less_silica_eV": -2.999, "slab_gap_eV": 2.882, "highest_filled_state_shares": {"O": 0.95, "Si": 0.04, "Hf": 0.0, "Pm": 0.01, "Lu": 0.01}, "lowest_empty_state_shares": {"O": 0.39, "Si": 0.0, "Hf": 0.61, "Pm": 0.0, "Lu": 0.0}, "threshold_shift_V": 2.231, "largest_force_left_eV_per_angstrom": 0.106, "dopants": {"Lu": {"effective_coordination_number": 4.6, "oxygen_bond_angstrom": 2.191, "share_of_its_oxygens_on_Si": 0.88, "share_of_its_oxygens_on_Hf": 0.0}, "Pm": {"effective_coordination_number": 5.21, "oxygen_bond_angstrom": 2.374, "share_of_its_oxygens_on_Si": 0.75, "share_of_its_oxygens_on_Hf": 0.36}}, "Si_O_Si_bridges": 37, "oxygens_on_one_Si": 22, "O_O_bonds": 0}, "structure_from_the_learned_potentials": {"cell_angstrom": [10.5, 10.5, 29.0], "elements": "O Si Si O O Si Si O O Si O O O O O O Si Si O O O O O Si O O O O O Si O O Si Si Si O O O O O Si O Si O O Si O Si O O O O O O Si Si Si O Si O Si O O O O O Si Si Si O O O O O Hf O O O O O Hf O Hf O Hf O O O O Hf O O O O O Hf O Hf Hf O Hf O O Hf Hf O O O O Hf O O Hf O O Hf Hf O Hf Hf O Hf Hf O O O Hf O O O O Hf O Hf O O Hf Hf O O O O O O Pm O Pm Pm O Lu O Lu O O O O Pm Pm Pm O O O O O", "tags": "10001001011011011111001100001111101001110010110010011001110010110010011122221221212122121122222112222121121211221221121211111121211221122211111111111111111111111111", "positions_angstrom": [[2.559, 2.609, 10.677], [0.858, 0.258, 6.406], [0.683, 7.931, 6.058], [0.767, 7.976, 7.688], [8.015, 2.489, 10.75], [5.648, 7.048, 6.312], [1.409, 3.101, 6.471], [5.685, 8.014, 14.151], [6.904, 7.275, 5.26], [3.724, 2.411, 11.843], [9.885, 4.583, 13.986], [8.52, 2.298, 7.933], [4.66, 3.753, 12.164], [4.2, 9.93, 9.294], [2.857, 6.079, 7.778], [4.727, 1.312, 11.142], [0.618, 3.531, 13.754], [4.813, 0.91, 9.553], [8.931, 7.664, 11.085], [1.997, 8.74, 9.881], [10.346, 3.455, 6.213], [1.143, 9.414, 5.524], [1.432, 4.244, 12.495], [9.477, 9.226, 11.128], [4.306, 6.373, 5.656], [8.108, 4.556, 6.712], [7.948, 8.412, 7.345], [8.141, 2.042, 5.46], [8.109, 10.045, 11.519], [7.49, 2.454, 9.206], [9.904, 5.176, 11.002], [1.836, 5.547, 10.161], [4.221, 8.096, 14.91], [8.178, 8.204, 5.724], [3.585, 8.677, 10.172], [1.36, 10.481, 7.929], [1.685, 6.778, 5.53], [3.904, 1.829, 8.582], [6.578, 9.07, 9.375], [3.305, 6.768, 14.6], [8.206, 0.493, 6.014], [6.148, 6.028, 7.461], [9.371, 10.292, 15.847], [6.993, 0.261, 7.109], [10.451, 9.63, 12.34], [9.418, 5.539, 15.208], [1.627, 2.932, 8.058], [8.802, 3.104, 6.537], [10.063, 9.505, 9.634], [5.395, 8.51, 7.042], [6.852, 3.969, 8.963], [7.319, 5.75, 11.481], [4.043, 7.097, 9.8], [9.749, 0.4, 6.528], [2.838, 5.842, 6.184], [2.896, 2.959, 9.114], [8.648, 6.124, 10.619], [3.227, 9.355, 14.655], [6.639, 9.308, 7.777], [1.596, 1.596, 5.838], [0.934, 5.462, 11.498], [2.412, 4.269, 5.898], [4.144, 8.831, 11.651], [6.327, 1.337, 9.194], [9.667, 7.594, 5.534], [8.064, 9.692, 5.019], [3.176, 5.806, 9.304], [0.899, 9.18, 8.779], [7.376, 5.182, 8.029], [8.362, 6.026, 9.017], [0.062, 2.055, 13.497], [3.819, 4.316, 9.224], [4.587, 6.609, 22.17], [4.257, 8.359, 23.981], [3.108, 10.109, 23.555], [7.066, 4.859, 23.934], [8.68, 3.212, 18.303], [9.51, 8.362, 23.978], [7.108, 10.112, 21.975], [0.737, 3.082, 18.345], [0.444, 1.359, 22.448], [4.739, 8.101, 16.499], [5.701, 4.858, 22.456], [8.73, 6.591, 18.207], [3.111, 3.109, 23.552], [1.813, 4.864, 23.931], [0.439, 10.152, 18.402], [7.114, 6.603, 21.973], [6.102, 2.954, 18.194], [7.108, 10.122, 19.917], [4.584, 3.109, 22.162], [4.583, 10.112, 22.17], [9.836, 6.613, 22.165], [1.812, 1.359, 23.921], [9.509, 4.864, 23.981], [2.011, 10.1, 19.785], [3.601, 6.368, 18.654], [8.364, 6.61, 23.558], [5.699, 1.361, 22.459], [9.507, 1.355, 23.976], [8.363, 3.11, 23.563], [8.438, 8.536, 19.801], [1.859, 3.113, 21.968], [2.02, 2.995, 19.891], [4.955, 4.866, 18.186], [7.114, 3.11, 21.976], [7.404, 2.665, 13.683], [9.835, 3.113, 22.172], [0.676, 1.372, 20.314], [9.956, 1.516, 18.502], [9.829, 10.109, 22.16], [7.068, 8.359, 23.926], [9.973, 4.893, 18.524], [1.859, 10.106, 21.968], [1.863, 6.609, 21.968], [7.309, 3.107, 19.832], [7.379, 6.604, 19.809], [4.253, 1.364, 23.98], [4.592, 8.35, 18.54], [3.111, 6.608, 23.556], [3.588, 3.557, 18.838], [4.576, 1.319, 18.405], [2.018, 6.734, 19.862], [3.181, 8.407, 20.085], [0.994, 4.878, 20.232], [8.566, 4.901, 20.088], [0.45, 4.863, 22.454], [5.902, 10.119, 18.319], [1.816, 8.361, 23.925], [5.202, 4.598, 16.24], [0.661, 8.34, 20.274], [8.362, 10.109, 23.557], [7.065, 1.364, 23.936], [9.94, 8.279, 18.482], [3.344, 10.002, 18.199], [4.256, 4.855, 23.975], [0.448, 8.363, 22.45], [5.697, 8.36, 22.456], [0.742, 6.681, 18.303], [5.952, 1.398, 20.327], [6.0, 4.848, 20.141], [8.432, 1.157, 19.749], [8.36, 10.277, 14.598], [3.176, 1.293, 19.933], [7.447, 3.213, 15.991], [9.803, 7.086, 15.13], [6.375, 8.376, 11.553], [3.683, 4.501, 14.402], [4.042, 1.711, 16.598], [6.797, 3.74, 11.957], [9.207, 1.239, 16.63], [8.779, 1.062, 12.926], [0.418, 10.059, 15.456], [5.916, 8.319, 20.283], [1.074, 6.814, 12.289], [8.858, 9.141, 16.946], [1.11, 8.252, 13.912], [2.378, 1.008, 15.199], [7.156, 7.605, 15.967], [7.761, 5.449, 15.259], [9.826, 4.7, 16.535], [6.143, 6.703, 18.199], [3.224, 1.989, 13.298], [1.694, 3.523, 14.982]]}, "structure_after_r2SCAN": {"cell_angstrom": [10.5, 10.5, 29.0], "elements": "O Si Si O O Si Si O O Si O O O O O O Si Si O O O O O Si O O O O O Si O O Si Si Si O O O O O Si O Si O O Si O Si O O O O O O Si Si Si O Si O Si O O O O O Si Si Si O O O O O Hf O O O O O Hf O Hf O Hf O O O O Hf O O O O O Hf O Hf Hf O Hf O O Hf Hf O O O O Hf O O Hf O O Hf Hf O Hf Hf O Hf Hf O O O Hf O O O O Hf O Hf O O Hf Hf O O O O O O Pm O Pm Pm O Lu O Lu O O O O Pm Pm Pm O O O O O", "tags": "10001001011011011111001100001111101001110010110010011001110010110010011122221221212122121122222112222121121211221221121211111121211221122211111111111111111111111111", "positions_angstrom": [[2.48, 2.689, 10.613], [0.858, 0.258, 6.406], [0.683, 7.931, 6.058], [0.767, 7.976, 7.688], [8.029, 2.547, 10.741], [5.648, 7.048, 6.312], [1.409, 3.101, 6.471], [5.558, 8.299, 13.851], [6.904, 7.275, 5.26], [3.635, 2.616, 11.774], [9.712, 4.844, 13.696], [8.52, 2.298, 7.933], [4.477, 4.012, 12.141], [4.164, 10.079, 9.326], [2.857, 6.079, 7.778], [4.758, 1.611, 11.109], [0.452, 3.766, 13.612], [4.82, 1.033, 9.548], [8.846, 7.768, 11.055], [2.004, 8.784, 9.886], [10.346, 3.455, 6.213], [1.143, 9.414, 5.524], [1.387, 4.458, 12.427], [9.391, 9.332, 11.037], [4.306, 6.373, 5.656], [8.108, 4.556, 6.712], [7.948, 8.412, 7.345], [8.141, 2.042, 5.46], [8.013, 10.14, 11.373], [7.51, 2.459, 9.193], [9.87, 5.301, 10.895], [1.847, 5.716, 10.149], [4.046, 8.379, 14.532], [8.178, 8.204, 5.724], [3.6, 8.766, 10.149], [1.36, 10.481, 7.929], [1.685, 6.778, 5.53], [3.964, 1.962, 8.544], [6.513, 9.08, 9.354], [3.153, 7.029, 14.278], [8.206, 0.493, 6.014], [6.148, 6.028, 7.461], [9.097, 10.579, 15.496], [6.993, 0.261, 7.109], [10.361, 9.822, 12.221], [9.179, 5.876, 14.826], [1.627, 2.932, 8.058], [8.802, 3.104, 6.537], [10.028, 9.522, 9.563], [5.395, 8.51, 7.042], [6.852, 3.969, 8.963], [7.235, 5.888, 11.378], [4.075, 7.194, 9.756], [9.749, 0.4, 6.528], [2.838, 5.842, 6.184], [2.901, 3.041, 9.074], [8.602, 6.236, 10.553], [2.995, 9.621, 14.354], [6.639, 9.308, 7.777], [1.596, 1.596, 5.838], [0.872, 5.667, 11.42], [2.412, 4.269, 5.898], [4.182, 8.922, 11.612], [6.36, 1.343, 9.208], [9.667, 7.594, 5.534], [8.064, 9.692, 5.019], [3.198, 5.898, 9.303], [0.899, 9.18, 8.779], [7.376, 5.182, 8.029], [8.345, 6.081, 8.963], [-0.069, 2.275, 13.355], [3.824, 4.394, 9.273], [4.33, 6.968, 21.736], [4.0, 8.717, 23.546], [2.852, 10.468, 23.121], [6.809, 5.218, 23.5], [8.434, 3.567, 17.909], [9.254, 8.72, 23.544], [6.852, 10.471, 21.541], [0.49, 3.432, 17.921], [0.188, 1.718, 22.014], [4.577, 8.44, 16.118], [5.445, 5.217, 22.022], [8.503, 6.939, 17.829], [2.855, 3.467, 23.118], [1.557, 5.223, 23.497], [0.171, 10.508, 18.0], [6.858, 6.962, 21.539], [5.863, 3.29, 17.764], [6.857, 10.478, 19.477], [4.328, 3.468, 21.728], [4.326, 10.47, 21.736], [9.579, 6.971, 21.731], [1.556, 1.718, 23.487], [9.253, 5.223, 23.547], [1.754, 10.455, 19.342], [3.374, 6.735, 18.233], [8.108, 6.968, 23.124], [5.443, 1.72, 22.025], [9.251, 1.714, 23.542], [8.106, 3.469, 23.129], [8.184, 8.892, 19.404], [1.602, 3.472, 21.534], [1.765, 3.358, 19.453], [4.723, 5.228, 17.77], [6.858, 3.468, 21.542], [7.282, 2.934, 13.499], [9.578, 3.472, 21.738], [0.412, 1.739, 19.896], [9.697, 1.879, 18.075], [9.572, 10.468, 21.726], [6.812, 8.717, 23.492], [9.722, 5.247, 18.132], [1.602, 10.465, 21.533], [1.607, 6.967, 21.534], [7.051, 3.446, 19.405], [7.139, 6.964, 19.391], [3.997, 1.722, 23.546], [4.343, 8.716, 18.113], [2.855, 6.967, 23.122], [3.354, 3.954, 18.471], [4.315, 1.684, 17.968], [1.778, 7.091, 19.416], [2.916, 8.766, 19.66], [0.736, 5.242, 19.815], [8.311, 5.248, 19.693], [0.193, 5.222, 22.019], [5.647, 10.489, 17.897], [1.559, 8.72, 23.491], [5.012, 4.906, 15.843], [0.406, 8.685, 19.859], [8.106, 10.467, 23.123], [6.809, 1.722, 23.501], [9.691, 8.63, 18.083], [3.076, 10.337, 17.765], [3.999, 5.214, 23.541], [0.192, 8.721, 22.016], [5.441, 8.719, 22.022], [0.516, 7.047, 17.863], [5.695, 1.751, 19.917], [5.747, 5.2, 19.721], [8.17, 1.508, 19.322], [8.088, 10.479, 14.265], [2.903, 1.651, 19.48], [7.244, 3.649, 15.641], [9.615, 7.409, 14.81], [6.373, 8.436, 11.472], [3.4, 4.739, 14.169], [3.668, 2.095, 16.242], [6.607, 3.888, 11.736], [8.926, 1.557, 16.234], [8.638, 1.31, 12.633], [0.161, 10.315, 15.181], [5.657, 8.678, 19.858], [0.907, 7.021, 12.204], [8.534, 9.469, 16.615], [0.946, 8.498, 13.748], [2.089, 1.233, 14.893], [6.94, 7.937, 15.618], [7.527, 5.838, 14.84], [9.501, 5.022, 16.171], [5.938, 7.042, 17.77], [3.089, 2.2, 13.2], [1.475, 3.747, 14.876]]}, "notes_on_the_results": {"known_limit": "Where our DFT code holds a lanthanide's 4f shell in the core, it uses pslibrary's PAW files with an added f projector. That projector was set by agreement with VASP, so a repeat in VASP isn't wholly independent. "}, "run_times": ["melt and quench of 2 cells with the learned potential PET-MAD, 64 runs (164 atoms): 3,929 to 6,379 s each on 4 vCPUs (AMD EPYC).", "r²SCAN relaxation in our DFT code, 128 runs (164 atoms): 197 to 1,053 s each on 16 vCPUs (AMD EPYC, Intel Xeon).", "HSE06 single point in our DFT code, 4 runs (164 atoms): 778 to 956 s each on 16 vCPUs (AMD EPYC, Intel Xeon)."]}